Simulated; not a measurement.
{"formula": "Bi2CuTiS5", "space_group": "Cmc2_1", "property": "relaxed structure and formation energy", "method": {"name": "r²SCAN+rVV10", "program": "dft", "known_error": "On compounds with a large volume per atom in our tests, it missed measured formation enthalpies by 0.06 eV per atom and volumes by 1.7% on average. Its competing phases and elements may have used any of our builds. Put on one zero, their energies agreed within 0.13 meV per atom in nine of ten, but about one magnetic run in fifty ended in another state."}, "notes": ["The values with spin–orbit coupling rest on a further run, with no atom moved and the spins started along c. All the others leave it out. In our tests on four compounds of Pb, formation energies lay 0.12 eV per atom below measured enthalpies on average without the coupling, and 0.03 below with it.", "The hull is built from a list of measured and predicted phases of these elements, in the same method. Most of those were relaxed by a learned potential and then loosely by DFT, which in a few left the potential's cell as it was.", "In our tests the cohesive energies of 22 transition metals missed by 0.4 eV per atom on average, and a compound carries its elements' errors in proportion.", "Without spin–orbit coupling, which lowers free atoms of Tl, Pb, Bi and Po, the cohesive energy is too high.", "The states at the Fermi level are averaged over about 0.1 eV.", "A label such as Bi1 counts that element's sites, in the structure's order.", "Our list of phases has no other structure of this formula, so none was compared.", "r²SCAN+rVV10 can give a metal moments that are too large, or that the real one lacks, and can choose the wrong order."], "caution": "Some of these results are doubtful; see the notes after them.", "values": {"formation_energy_eV_per_atom": -0.695, "energy_above_hull_meV_per_atom": 95, "cohesive_energy_eV_per_atom": 3.98, "band_gap_eV": 0.0, "states_at_fermi_level_per_eV_per_atom": 0.3, "unenhanced_sommerfeld_coefficient_mJ_per_K2_per_mol_of_atoms": 0.71, "density_g_per_cm3": 6.23, "volume_Å3_per_atom": 20.42, "magnetic_order": "ferromagnetic", "kind_of_order_is_decided_in_this_method": false, "net_moment_μB_per_formula_unit": 0.43, "formation_energy_with_spin_orbit_eV_per_atom": -0.66, "band_gap_with_spin_orbit_eV": 0.0, "states_at_fermi_level_with_spin_orbit_per_eV_per_atom": 0.35, "dimensions_of_bonding": 3, "is_polar": true, "nearest_neighbours_Å": {"Cu–S": 2.25, "Ti–S": 2.32, "Bi–S": 2.67}, "neighbours": {"Bi1": "8 S (2 at 2.67 and 6 at 3.02 to 3.42 Å, the nearest two 86° apart) [1 more S at 4.10 Å]", "Bi2": "6 S (3 at 2.70 to 2.73 and 3 at 3.10 to 3.16 Å) [2 more S at 3.45 Å]", "Cu": "4 S (1 at 2.25 and 3 at 2.26 Å) and 2 Ti at 2.84 Å [CuS₄ tetrahedron, angles 101 to 116°]", "Ti": "6 S at 2.32 to 2.66 Å and 2 Cu at 2.84 Å [TiS₆ octahedron, uneven bonds, angles 82 to 100°]", "S1": "2 Cu at 2.26 Å, 1 Ti at 2.32 Å and 2 Bi at 3.10 and 3.42 Å", "S2": "2 Ti at 2.56 Å and 3 Bi (1 at 2.70 and 2 at 3.02 Å)", "S3": "1 Cu at 2.26 Å, 2 Ti at 2.46 Å and 1 Bi at 3.11 Å", "S4": "1 Ti at 2.66 Å and 4 Bi (2 at 2.73 and 2 at 3.04 Å)", "S5": "1 Cu at 2.25 Å and 4 Bi (2 at 2.67 and 2 at 3.16 Å)"}, "shortest_distances_of_other_pairs_Å": {"Bi–Bi": 3.63, "Cu–Cu": 3.63, "Ti–Ti": 3.63, "Bi–Ti": 3.78, "Bi–Cu": 3.95}, "lowest_mixture_of_other_formulas": [{"formula": "Bi2S3", "space_group": "Pnma", "share_of_atoms": 0.503, "formation_energy_eV_per_atom": -0.454, "structure_is_from": "the Materials Project"}, {"formula": "CuTi2S4", "space_group": "Fd-3m", "share_of_atoms": 0.333, "formation_energy_eV_per_atom": -1.375, "structure_is_from": "the Materials Project"}, {"formula": "Cu4TiS4", "space_group": "I-42m", "share_of_atoms": 0.143, "formation_energy_eV_per_atom": -0.722, "structure_is_from": "the Materials Project"}, {"formula": "Bi", "share_of_atoms": 0.021}], "energy_above_that_mixture_meV_per_atom": 95}, "structure": {"cell": {"a": 3.635, "b": 16.402, "c": 12.33}, "sites": [["Bi", "4a", 0, 0.1239, 0], ["Bi", "4a", 0, 0.1207, 0.3542], ["Cu", "4a", 0, 0.4351, 0.1343], ["Ti", "4a", 0, 0.1869, 0.7051], ["S", "4a", 0, 0.0482, 0.7414], ["S", "4a", 0, 0.2852, 0.3465], ["S", "4a", 0, 0.3057, 0.071], ["S", "4a", 0, 0.3487, 0.6938], ["S", "4a", 0, 0.4938, 0.4781]], "relaxed_in": "r²SCAN+rVV10", "before_relaxation": {"source": "a calculated one from the Alexandria database", "space_group": "Cmc2_1", "cell": {"a": 3.643, "b": 16.679, "c": 12.593}, "sites": [["Bi", "4a", 0, 0.1218, 0], ["Bi", "4a", 0, 0.1222, 0.3508], ["Cu", "4a", 0, 0.4323, 0.1365], ["Ti", "4a", 0, 0.1882, 0.7054], ["S", "4a", 0, 0.0524, 0.7444], ["S", "4a", 0, 0.2836, 0.3451], ["S", "4a", 0, 0.3036, 0.0755], ["S", "4a", 0, 0.3491, 0.6913], ["S", "4a", 0, 0.4957, 0.4828]]}}, "notes_on_the_results": {"notes": ["DFT reaches this structure both by itself and after a learned potential has taken the relaxation's first steps. No distortion of lower symmetry was looked for, except any that an order of spins or orbitals brings, so the crystal may be unstable against one.", "Through its 8 S, Bi1 shares faces with 3 Bi and 1 Ti, edges with 1 Bi and 2 Ti, and corners with 6 Bi, 5 Cu and 2 Ti. Through its 6 S, Bi2 shares a face with 1 Bi, edges with 3 Bi and 2 Ti, and corners with 6 Bi (Bi–S–Bi 118 to 160°), 4 Cu and 1 Ti. Through its 4 S, Cu shares edges with 2 Ti, and corners with 9 Bi and 2 Cu (Cu–S–Cu 107°). Through its 6 S, Ti shares a face with 1 Bi, edges with 4 Bi, 2 Cu and 2 Ti, and corners with 3 Bi.", "The formation energy is relative to rhombohedral Bi, fcc Cu, ω-Ti (lower in r²SCAN+rVV10 than its usual form) and orthorhombic S₈.", "The magnetic order is undecided, since the lowest states are too close to rank with confidence.", "Its electrons could fill whole bands, but these overlap the next by at least 0.88 eV.", "Spin–orbit coupling takes its largest spin moment from 0.28 to 0.08 μB."]}, "run_times": {"relaxation_and_ground_state": ["The learned potential PET-MAD, first guess at the structure, which DFT may not use (18 atoms): 19 s on 4 vCPUs (AMD EPYC).", "r²SCAN+rVV10 single point, 2 runs (18 atoms, 40 k-points, spin-polarised): 48 to 49 s each on 4 vCPUs (AMD EPYC).", "r²SCAN+rVV10 single point, 11 runs (light settings): from 10 s (18 atoms, 144 k-points) to 11 min (72 atoms, 40 k-points, spin-polarised) on 16 vCPUs (AMD EPYC), summing to 26 min.", "r²SCAN+rVV10 relaxation, 4 runs (spin-polarised): from 34 s (18 atoms, 81 k-points, 7 steps) to 2.1 min (36 atoms, 120 k-points, 6 steps) on 16 vCPUs (AMD EPYC), summing to 5.8 min.", "r²SCAN+rVV10 single point with band energies (18 atoms, 240 k-points, bands at 133 k-points, spin-polarised): 79 s on 16 vCPUs (AMD EPYC).", "r²SCAN+rVV10 single point with density of states (18 atoms, 81 k-points, 648-point k-mesh for the density of states, spin-polarised): 50 s on 16 vCPUs (AMD EPYC).", "r²SCAN+rVV10+SOC single point with density of states (18 atoms, 81 k-points, 648-point k-mesh for the density of states): 2.1 min on 16 vCPUs (AMD EPYC).", "Together these used 9.8 vCPU-hours."]}}